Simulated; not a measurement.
{"formula": "Cd3BeTe4", "space_group": "I-42m", "property": "large polarons", "method": {"name": "r²SCAN+rVV10, by Fröhlich's model and Feynman's solution of it, from the band masses, the Born charges and the vibrations at Γ, with the response to a field in r²SCAN", "program": "dft", "known_error": "In our tests on six simple semiconductors and halides, the electrons' coupling lay within 20% of the value that follows from measurements in five (listed by Devreese, arXiv:cond-mat/0004497) and was half of it in CuCl (whose measured phonon we took from memory), and holes, edges of d or f bands and compounds of Pb, Bi or Po weren't tested."}, "notes": ["Spin–orbit coupling is left out. Where an edge is made of the levels of Te, other than s levels, it can change that carrier's mass severalfold, and the other values change with the mass.", "Masses are in electron masses, at the polar phonons' energy from each band edge, and α is the Fröhlich coupling. The model leaves out short-range forces, which can trap a carrier whatever its α.", "The remaining notes are on the crystal's structure and ground state.", "The gap in r²SCAN+rVV10 is typically 20 to 30% too narrow, by our tests.", "With spin–orbit coupling a gap in r²SCAN+rVV10 is usually too narrow, so it needn't be nearer the real one than the gap without."], "values": {"electron_frohlich_coupling": 0.34, "electron_polaron_binding_meV": 7.5, "electron_polaron_mass_m_e": 0.13, "hole_frohlich_coupling": 0.632, "hole_polaron_binding_meV": 14, "hole_polaron_mass_m_e": 0.49, "mean_longitudinal_polar_phonon_meV": 22}, "structure": {"cell": {"a": 6.305, "c": 12.496}, "sites": [["Cd", "2a", 0, 0, 0], ["Cd", "4d", 0, 0.5, 0.25], ["Be", "2b", 0, 0, 0.5], ["Te", "8i", 0.2248, 0.2248, 0.3857]], "relaxed_in": "r²SCAN+rVV10", "starting_structure": "a calculated one from the Alexandria database"}, "ground_state": {"method": "r²SCAN+rVV10", "program": "dft", "energy_above_hull_meV_per_atom": 15, "magnetic_order": "none"}, "notes_on_the_results": {"notes": ["ε∞ is 7.44 and ε₀ is 10.3, and 1/ε∞ − 1/ε₀, as a mean over directions, is 0.0374. The longitudinal polar modes that screen most lie between 17 and 52 meV. One mean stands for them only roughly.", "Electrons, at Γ: the conductivity mass is 0.13, and α uses ⟨√m⟩² = 0.13. Summed over the polar modes, α is 0.34, and with a mean phonon of 22 meV the length √(ħ/2mω) is 37.2 Å. The polaron is bound by 7.5 meV, and its mass is 0.13.", "Holes, at Γ: the conductivity mass is 0.43, and α uses ⟨√m⟩² = 0.43, over 2 bands. Summed over the polar modes, α is 0.63, and with a mean phonon of 22 meV the length √(ħ/2mω) is 20.0 Å. The polaron is bound by 14.0 meV, and its mass is 0.49. With the band's anisotropy, the coupling is taken to add to the polaron's mass as α = 0.71 would in a round band. By direction and band, the masses run from about 0.099 to 2.2 or more, so one mass stands for them only roughly."]}, "run_times": {"this_property": ["r²SCAN+rVV10 finite-difference Γ-point phonons with their ground state (8 atoms, 75 k-points): 47 s on 16 vCPUs (AMD EPYC).", "r²SCAN DFPT permittivity and Born charges with their ground state (8 atoms, 75 k-points, 6×6×6 k-mesh for the density and further k-points of its own for the field's response): 26 s on 16 vCPUs (AMD EPYC).", "r²SCAN+rVV10 single point with band energies (8 atoms, 36 k-points, bands at 49 k-points): 17 s on 4 vCPUs (AMD EPYC).", "Together these used 21 vCPU-minutes."]}}